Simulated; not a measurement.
{"formula": "CrPd9Ga2", "space_group": "P4/mmm", "property": "orbital make-up of the electronic states", "method": {"name": "r²SCAN, with Löwdin's projections of the states", "program": "our DFT code", "known_error": "In our tests on 61 crystals, our DFT code and VASP agreed within 0.05 eV on a centre and 1 point on a share nine times in ten, but another choice of orbitals often changes a share by 10 to 60% of itself, and typically moves a centre by 0.1 eV, or by 0.3 for an early metal's d and 0.7 for a metal's p."}, "notes": ["Our DFT code projects the states on free atoms' orbitals, made orthogonal by Löwdin's method, and our own script averages over energy, so counts and shares are approximate.", "A shell's centre is the mean energy of the middle 80% of its filled states, over all its element's atoms, and its marks are the means around their 10% and 90% points. Its count includes its share of the bonds, so a formally empty shell has one too.", "Energies are from the Fermi level, and states are counted down to −12 eV, or −17 for Cr 3d, Ga 4s and Ga 4p. A shell may have gaps between its marks, so its centre is a mean and needn't be a level. Weight in a distant band can pull a mark far out, and the centre too.", "Densities of states are of both spins, and are converged to about 5%, except beside narrow peaks and in dips. Those at the Fermi level are averaged over about 0.1 eV, so beside a steep edge they take in its tail.", "The rest of the states lies in shells that aren't named, such as most elements' outer s, or in no orbital, as between the atoms. Most metals' empty p shells aren't projected on, so their neighbours' counts and shares take in part of that weight.", "The remaining notes are on the crystal's structure and ground state.", "r²SCAN puts the magnetic metals Cr, Fe and Co too low in energy beside many of their compounds, so one that has been made can seem unstable, most of all where that element is among its competing phases.", "r²SCAN can give a metal moments that are too large, or that the real one lacks, and can choose the wrong order."], "structure": {"cell": {"a": 3.903, "c": 11.554}, "sites": [["Cr", "1a", 0, 0, 0], ["Pd", "1c", 0.5, 0.5, 0], ["Pd", "2e", 0, 0.5, 0.5], ["Pd", "2h", 0.5, 0.5, 0.3329], ["Pd", "4i", 0, 0.5, 0.1671], ["Ga", "2g", 0, 0, 0.3366]], "relaxed_in": "r²SCAN", "starting_structure": "a calculated one from the Alexandria database"}, "values": {"filled_shells": {"Cr 3d": {"electrons_per_atom": 4.8, "centre_eV": -1.9, "lower_mark_eV": -4.3, "upper_mark_eV": -0.4}, "Pd 4d": {"electrons_per_atom": 9.3, "centre_eV": -2.77, "lower_mark_eV": -4.7, "upper_mark_eV": -0.8}, "Ga 4s": {"electrons_per_atom": 1.2, "centre_eV": -6.47, "lower_mark_eV": -8.4, "upper_mark_eV": -0.7}, "Ga 4p": {"electrons_per_atom": 1.9, "centre_eV": -3.89, "lower_mark_eV": -5.8, "upper_mark_eV": -1.3}}, "states_at_the_fermi_level_per_eV_per_atom": 0.79, "mean_states_per_eV_per_atom_in_ranges_from_the_fermi_level": {"−1.5 to 0 eV": 1.26, "−0.3 to 0 eV": 1.09, "0 to 0.3 eV": 0.59, "0 to 1.5 eV": 0.33}, "shares_at_the_fermi_level_percent": {"Pd 4d": 76, "Cr 3d": 11, "Ga 4s": 3, "Ga 4p": 2, "the rest": 8}, "states_at_the_fermi_level_per_eV_per_atom_of_its_element": {"Cr 3d": 1.07, "Pd 4d": 0.81, "Ga 4s": 0.14, "Ga 4p": 0.12}}, "ground_state": {"method": "r²SCAN", "program": "our DFT code", "energy_above_hull_meV_per_atom": 35, "magnetic_order": "antiferromagnetic"}, "notes_on_the_results": {"notes": ["Within 1.5 eV of the Fermi level the density of states, per eV and atom and averaged over about 0.1 eV, is highest (1.98) at the lower end of that range. Within 1.5 eV of the Fermi level it is lowest (0.19) at +1.10 eV."]}, "run_times": {"this_property": ["Our DFT code, r²SCAN single point with density of states (24 atoms, 147 k-points, 864-point k-mesh for the density of states, spin-polarised): 2.2 min on 16 vCPUs (AMD EPYC)."]}}